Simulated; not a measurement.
{"formula": "DyCd3", "space_group": "Cmcm", "property": "relaxed structure and formation energy", "method": {"name": "r²SCAN", "program": "our DFT code", "known_error": "On compounds of trivalent lanthanides with 4f in the core in our tests, it missed measured volumes by 1.5% and five formation enthalpies by 0.1 eV per atom on average. Its competing phases and elements may have used one too. Put on one zero, their energies agreed within 0.13 meV per atom in nine of ten, but about one magnetic run in fifty ended in another state."}, "notes": ["A learned potential took the relaxation's first steps, and DFT finished it. No distortion of lower symmetry was looked for, except any that an order of spins or orbitals brings, so the crystal may be unstable against one.", "The hull is built from a list of measured and predicted phases of these elements, in the same method. Most of those were relaxed by a learned potential and then loosely by DFT, which in a few left the potential's cell as it was.", "The states at the Fermi level are averaged over about 0.1 eV.", "A label such as Cd1 counts that element's sites, in the structure's order.", "The formation energy is relative to hcp Dy (taken without spin, though weak 5d moments would lower it by about 20 meV per atom) and hcp Cd.", "Dy is calculated as trivalent, with its 4f electrons held in the core, so their moment and levels are left out. Its PAW file is pslibrary's, regenerated with an added f projector that was set by agreement with VASP.", "Holding 4f in the core leaves false steps in formation energy from one lanthanide to the next. The energy above the hull mostly cancels these steps. A frozen 4f shell overstates the lanthanides' contraction. In our r²SCAN tests against measured cells, insulators' volumes were typically 2% too large with Pr or Nd and 1 to 2% too small with Dy to Tm, against 0.5% too large with Y, La or Lu."], "caution": "Some of these results are doubtful; see the notes after them.", "structure": {"cell": {"a": 7.039, "b": 10.879, "c": 4.83}, "sites": [["Dy", "4c", 0, 0.1376, 0.25], ["Cd", "4c", 0, 0.6743, 0.25], ["Cd", "8g", 0.2157, 0.4067, 0.25]], "relaxed_in": "r²SCAN", "before_relaxation": {"source": "a calculated one from the Materials Project", "space_group": "Cmcm", "cell": {"a": 7.116, "b": 10.813, "c": 4.827}, "sites": [["Dy", "4c", 0, 0.1353, 0.25], ["Cd", "4c", 0, 0.675, 0.25], ["Cd", "8g", 0.2143, 0.4058, 0.25]]}}, "values": {"formation_energy_eV_per_atom": -0.329, "energy_above_hull_meV_per_atom": 0, "band_gap_eV": 0.0, "states_at_fermi_level_per_eV_per_atom": 0.44, "unenhanced_sommerfeld_coefficient_mJ_per_K2_per_mol_of_atoms": 1.03, "density_g_per_cm3": 8.97, "volume_Å3_per_atom": 23.12, "magnetic_order_without_4f_moments": "none", "dimensions_of_bonding": 3, "is_polar": false, "nearest_neighbours_Å": {"Cd–Cd": 2.99, "Dy–Cd": 3.17}, "neighbours": {"Dy": "12 Cd at 3.17 to 3.54 Å", "Cd1": "8 Cd (4 at 2.99, 2 at 3.22 and 2 at 3.28 Å) and 4 Dy (2 at 3.17 and 2 at 3.54 Å) [anticuboctahedron]", "Cd2": "7 Cd at 2.99 to 3.28 Å and 4 Dy (2 at 3.17, 1 at 3.21 and 1 at 3.30 Å)"}, "shortest_distances_of_other_pairs_Å": {"Dy–Dy": 3.85}, "lowest_mixture_of_other_formulas": [{"formula": "Dy3Cd8", "space_group": "R-3m", "share_of_atoms": 0.786, "formation_energy_eV_per_atom": -0.327, "structure_is_from": "Alexandria"}, {"formula": "DyCd5", "space_group": "C2/m", "share_of_atoms": 0.214, "formation_energy_eV_per_atom": -0.233, "structure_is_by_analogy": true}], "energy_above_that_mixture_meV_per_atom": -22}, "notes_on_the_results": {"notes": ["Another structure of this formula, one built by analogy with a form of TbCd₃, in space group P6_3/mmc, lies 2 meV per atom above the crystal, which counts as a tie, and has nearly the same volume.", "The relaxed crystal is itself among the listed phases, one from the Materials Project, and the Materials Project or the COD lists a sample in its space group.", "No lower state came from starting with parallel or opposed spins."]}, "run_times": {"relaxation_and_ground_state": ["The learned potential PET-OMat, first guess at the structure, which DFT may not use (8 atoms): 7 s on 4 vCPUs (Intel Xeon).", "Our DFT code, r²SCAN single point, 9 runs (8 atoms): from 10 s (256 k-points, light settings) to 30 s (480 k-points) on 4 vCPUs (AMD EPYC), summing to 2.8 min.", "Our DFT code, r²SCAN single point, 4 runs (16 atoms, spin-polarised, light settings): from 12 s to 21 s (both of those: 96 k-points) on 16 vCPUs (AMD EPYC), summing to 66 s.", "Our DFT code, r²SCAN relaxation, 2 runs (8 atoms, 5 steps): 14 s (192 k-points) and 19 s (480 k-points) on 16 vCPUs (AMD EPYC).", "Our DFT code, r²SCAN single point with band energies (8 atoms, 252 k-points, bands at 211 k-points): 10 s on 16 vCPUs (AMD EPYC).", "Together these used 41 vCPU-minutes."]}}